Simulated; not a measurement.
{"formula": "CoRh9Ir2", "space_group": "P4/mmm", "property": "band gap", "method": {"name": "HSE06, without phonons or spin–orbit coupling", "program": "dft", "known_error": "In our tests HSE06 closed several narrow gaps, of up to 0.3 eV, and an optical one of 0.75 eV. A zero can also be false where the real crystal has a lower symmetry."}, "notes": ["The remaining notes are on the crystal's structure and ground state.", "r²SCAN puts the magnetic metals Cr, Fe and Co too low in energy beside many of their compounds, so one that has been made can seem unstable, most of all where that element is among its competing phases.", "r²SCAN can give a metal moments that are too large, or that the real one lacks, and can choose the wrong order."], "values": {"band_gap_eV": 0.0}, "structure": {"cell": {"a": 3.801, "c": 11.325}, "sites": [["Co", "1a", 0, 0, 0], ["Rh", "1c", 0.5, 0.5, 0], ["Rh", "2e", 0, 0.5, 0.5], ["Rh", "2h", 0.5, 0.5, 0.3337], ["Rh", "4i", 0, 0.5, 0.1631], ["Ir", "2g", 0, 0, 0.3297]], "relaxed_in": "r²SCAN", "starting_structure": "a calculated one from the Alexandria database"}, "ground_state": {"method": "r²SCAN", "program": "dft", "energy_above_hull_meV_per_atom": 22, "band_gap_eV": 0.0, "band_gap_with_spin_orbit_eV": 0.0, "magnetic_order": "antiferromagnetic"}, "run_times": {"this_property": ["HSE06 single point with band energies (24 atoms, 50 k-points, bands at 9 k-points, spin-polarised): 3.2 min on 32 vCPUs (Intel Xeon).", "HSE06 single point (24 atoms, 50 k-points, spin-polarised): 33 min on 16 vCPUs (Intel Xeon).", "Together these used 10 vCPU-hours."]}}